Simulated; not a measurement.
{"formula": "CsAgOsCl6", "space_group": "C2", "property": "electric field gradients and quadrupole couplings", "method": {"name": "r²SCAN+rVV10", "program": "dft", "known_error": "These runs use the DFT code's usual PAW data, as the ground state did."}, "notes": ["The gradients are for atoms at rest. Vzz is the tensor's principal value of largest size. A coupling is the size of eQVzz/h, for the isotope's tabulated quadrupole moment Q (Stone, IAEA, INDC(NDS)-0833, 2021). A site's number counts its element's sites in the structure's order.", "Spin–orbit coupling is left out, which can move the gradients at and beside Os. In our tests it moved some heavy elements' by next to nothing, and Bi's in Bi₂Se₃ by over half.", "We haven't compared a gradient at Os with measurement, so the known error doesn't cover it.", "The gradients are those of the magnetic state, whose order, uneven filling of the orbitals or slight distortion can give a site a gradient or an asymmetry that the structure's symmetry forbids. Where it makes a site's atoms differ, the largest is given. An NQR line leaves out the hyperfine field of that order, which would split it.", "The gradient at Os depends on how its open d shell is filled, which spin–orbit coupling, left out here, can change. In our tests on four salts of Fe with nearly degenerate d orbitals, the splittings were mostly 1.6 to 3 times too large.", "The remaining notes are on the crystal's structure and ground state.", "Without a U, the gap in r²SCAN+rVV10 of a compound with moments on an open d shell can be several times too narrow.", "The magnetic orders were compared without spin–orbit coupling, which is strong on Os, and can change which is lowest.", "r²SCAN+rVV10 can choose the wrong magnetic order, or give one to a crystal that really has none."], "caution": "The crystal's structure or ground state is in some doubt; see the notes after the results.", "structure": {"cell": {"a": 7.003, "b": 10.964, "c": 7.388, "beta": 92.65}, "sites": [["Cs", "2a", 0, 0, 0], ["Ag", "2b", 0, 0.6971, 0.5], ["Os", "2b", 0, 0.3334, 0.5], ["Cl", "4c", 0.1516, 0.4866, 0.6701], ["Cl", "4c", 0.1681, 0.1877, 0.6734], ["Cl", "4c", 0.2466, 0.3258, 0.294]], "relaxed_in": "r²SCAN+rVV10", "starting_structure": "a calculated one from the Alexandria database"}, "values": {"sites": {"Cs": {"Vzz_1e21_V_per_m2": -5.77, "asymmetry": 0.64, "isotope": "133Cs", "quadrupole_coupling_size_MHz": 0.479, "highest_NQR_line_MHz": 0.098}, "Ag": {"Vzz_1e21_V_per_m2": -4.7, "asymmetry": 0.14}, "Os": {"Vzz_1e21_V_per_m2": 34.4, "asymmetry": 0.64, "Vzz_axis": "along b", "isotope": "189Os", "quadrupole_coupling_size_MHz": 716, "highest_NQR_line_MHz": 382}, "Cl1": {"Vzz_1e21_V_per_m2": 17.3, "asymmetry": 0.34, "isotope": "35Cl", "quadrupole_coupling_size_MHz": 34.2, "highest_NQR_line_MHz": 17.4}, "Cl2": {"Vzz_1e21_V_per_m2": 16.1, "asymmetry": 0.23, "isotope": "35Cl", "quadrupole_coupling_size_MHz": 31.8, "highest_NQR_line_MHz": 16.0}, "Cl3": {"Vzz_1e21_V_per_m2": 17.1, "asymmetry": 0.3, "isotope": "35Cl", "quadrupole_coupling_size_MHz": 33.8, "highest_NQR_line_MHz": 17.2}}}, "ground_state": {"method": "r²SCAN+rVV10", "program": "dft", "energy_above_hull_meV_per_atom": 81, "magnetic_order": "antiferromagnetic"}, "notes_on_the_results": {"notes": ["By Löwdin's projections in the DFT code, Os's d orbitals hold 6.36 electrons, and dxy + dx²−y² − (dxz + dyz)/2 − dz² is +0.56, with z along the axis of Vzz. These counts move charge from anions to cations, so they compare only between sites with like neighbours, and to about 0.03 electron. A positive imbalance makes Vzz more positive, but uneven p orbitals, which aren't counted, often outweigh it.", "The remaining notes are on the crystal's structure and ground state.", "The crystal's relaxation began in space group P312 with 9 atoms in the primitive cell, and didn't keep that symmetry.", "The pattern of the opposed spins is in doubt, since the order that was lowest in rougher runs seems to lack a change of structure by which the ground state gained.", "Against the structure on which the magnetic orders were first compared, the lowest one's relaxation strains the crystal by up to 5.7% and shifts atoms by up to 0.31 Å."]}, "run_times": {"this_property": ["r²SCAN+rVV10 single point with electric field gradients (36 atoms, 48 k-points, spin-polarised): 3.8 min on 16 vCPUs (Intel Xeon).", "r²SCAN+rVV10 single point (36 atoms, 48 k-points, spin-polarised): 16 min on 16 vCPUs (Intel Xeon).", "Together these used 5.2 vCPU-hours."]}}